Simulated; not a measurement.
{"formula": "LiPmGeO4", "space_group": "Pbcn", "property": "relaxed structure and formation energy", "method": {"name": "r²SCAN", "program": "our DFT code", "known_error": "On compounds of trivalent lanthanides with 4f in the core in our tests, it missed measured volumes by 1.5% and five formation enthalpies by 0.1 eV per atom on average. Its competing phases and elements may have used any of our builds. Put on one zero, their energies agreed within 0.13 meV per atom in nine of ten, but about one magnetic run in fifty ended in another state."}, "notes": ["A learned potential took the relaxation's first steps, and DFT finished it. No distortion of lower symmetry was looked for, except any that an order of spins or orbitals brings, so the crystal may be unstable against one.", "The hull is built from a list of measured and predicted phases of these elements, in the same method. Most of those were relaxed by a learned potential and then loosely by DFT, which in a few left the potential's cell as it was.", "The density takes Pm's mass number as 145.", "A label such as O1 counts that element's sites, in the structure's order.", "The formation energy is relative to bcc Li, double hcp Pm, diamond Ge and O₂ molecules.", "Our list of phases has no other structure of this formula, so none was compared.", "Pm is calculated as trivalent, with its 4f electrons held in the core, so their moment and levels are left out. Its PAW file is pslibrary's, regenerated with an added f projector that was set by agreement with VASP.", "Holding 4f in the core leaves false steps in formation energy from one lanthanide to the next. In our tests against measurement, and relative to La₂O₃, the sesquioxides in plain r²SCAN are bound too weakly by 0.4 eV for each Pr, 0.25 for Nd and 0.1 for Sm, and too strongly by up to 0.1 for Tb to Er and 0.2 for Tm. Gd's and Lu's, with 4f in the valence, are 0.15 and 0.2 too weak on that scale. The steps are smaller in alloys. The energy above the hull mostly cancels these steps. A frozen 4f shell overstates the lanthanides' contraction. In our r²SCAN tests against measured cells, insulators' volumes were typically 2% too large with Pr or Nd and 1 to 2% too small with Dy to Tm, against 0.5% too large with Y, La or Lu.", "Promethium has no stable isotope, so this crystal is radioactive.", "The gap in r²SCAN is usually too narrow, but the 4f levels that are left out, above all Pr's and Tb's, can really lie inside a wide gap, and make the real one narrower still."], "structure": {"cell": {"a": 5.088, "b": 11.85, "c": 5.375}, "sites": [["Li", "4c", 0, 0.2334, 0.25], ["Pm", "4c", 0, 0.8869, 0.25], ["Ge", "4c", 0, 0.6102, 0.25], ["O", "8d", 0.1765, 0.2972, 0.5469], ["O", "8d", 0.2495, 0.0424, 0.4158]], "relaxed_in": "r²SCAN", "before_relaxation": {"source": "a guess, made by putting other elements into another crystal's structure, and relaxing or resizing it with learned potentials", "space_group": "Pbcn", "cell": {"a": 5.08, "b": 11.885, "c": 5.381}, "sites": [["Li", "4c", 0, 0.2335, 0.25], ["Pm", "4c", 0, 0.8878, 0.25], ["Ge", "4c", 0, 0.6105, 0.25], ["O", "8d", 0.1779, 0.2971, 0.5463], ["O", "8d", 0.2481, 0.0426, 0.4165]]}}, "values": {"formation_energy_eV_per_atom": -2.699, "energy_above_hull_meV_per_atom": 0, "band_gap_eV": 5.04, "gap_is_direct": true, "least_direct_gap_eV": 5.04, "density_g_per_cm3": 5.91, "volume_Å3_per_atom": 11.57, "magnetic_order_without_4f_moments": "none", "dimensions_of_bonding": 3, "is_polar": false, "nearest_neighbours_Å": {"Ge–O": 1.75, "Li–O": 1.98, "Pm–O": 2.35}, "neighbours": {"Li": "6 O (2 at 1.98, 2 at 2.01 and 2 at 2.74 Å)", "Pm": "8 O at 2.35 to 2.60 Å [PmO₈ triangular dodecahedron]", "Ge": "4 O (2 at 1.75 and 2 at 1.79 Å) [GeO₄ tetrahedron, angles 103 to 125°]", "O1": "1 Ge at 1.79 Å, 2 Li at 1.98 and 2.01 Å and 2 Pm at 2.53 and 2.60 Å", "O2": "1 Ge at 1.75 Å, 2 Pm at 2.35 and 2.41 Å and 1 Li at 2.74 Å"}, "shortest_distances_of_other_pairs_Å": {"Li–Ge": 2.93, "Li–Pm": 3.04, "Pm–Ge": 3.28, "Li–Li": 3.72, "Ge–Ge": 3.75, "Pm–Pm": 3.79}, "lowest_mixture_of_other_formulas": [{"formula": "Pm2GeO5", "space_group": "P2_1/c", "share_of_atoms": 0.571, "formation_energy_eV_per_atom": -3.1, "structure_is_by_analogy": true}, {"formula": "Li2GeO3", "space_group": "C2/c", "share_of_atoms": 0.429, "formation_energy_eV_per_atom": -2.133, "structure_is_by_analogy": true}], "energy_above_that_mixture_meV_per_atom": -13}, "notes_on_the_results": {"notes": ["Through its 6 O, Li shares faces with 2 Pm, edges with 3 Pm and 2 Ge, and corners with 4 Li (Li–O–Li 138°) and 2 Ge. Through its 8 O, Pm shares faces with 2 Li, edges with 3 Li, 2 Pm and 1 Ge, and corners with 4 Pm and 6 Ge. Through its 4 O, Ge shares edges with 2 Li and 1 Pm, and corners with 2 Li and 6 Pm.", "The Li₂GeO₃ in the mixture lies 5 meV per atom below a measured form, which is in space group Cmc2_1 (COD 8103600).", "The relaxed crystal is itself among the listed phases, one built by analogy with a form of LiNdGeO₄.", "No moments survive from a start with parallel spins.", "The band gap is direct, at Γ."]}, "run_times": {"relaxation_and_ground_state": ["The learned potential PET-OMat, first guess at the structure, which DFT may not use (28 atoms): 6 s on 4 vCPUs (AMD EPYC).", "Our DFT code, r²SCAN single point (28 atoms, 36 k-points, spin-polarised): 30 s on 4 vCPUs (Intel Xeon).", "Our DFT code, r²SCAN single point (28 atoms, 144 k-points): 16 s on 16 vCPUs (Intel Xeon).", "Our DFT code, r²SCAN relaxation (28 atoms, 36 k-points, 5 steps): 10 s on 16 vCPUs (Intel Xeon).", "Our DFT code, r²SCAN single point with band energies (28 atoms, 36 k-points, bands at 70 k-points): 26 s on 16 vCPUs (Intel Xeon).", "Our DFT code, r²SCAN single point with band energies (28 atoms, 36 k-points, bands at 5 k-points): 23 s on 4 vCPUs (Intel Xeon).", "Together these used 18 vCPU-minutes."]}}